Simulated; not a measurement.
{"formula": "RbBiZnS3", "space_group": "P2_1/m", "property": "refractive index and optical absorption", "method": {"name": "r²SCAN+rVV10 by independent particles, moved to HSE06's gap, without excitons, local fields, phonons or spin–orbit coupling", "program": "dft", "known_error": "In our tests on 54 crystals with direct gaps over 1.2 eV, it missed the refractive index measured below the gap by 3% on average, while Abbe numbers were about a quarter too high, and absorption near the edge was often only half the measured."}, "notes": ["If p, d or f levels of Bi form a band edge, spin–orbit coupling mixes them, which can shrink the spread between polarisations.", "The onsets share the error of HSE06's gap. In our tests on 56 compounds of Tl, Pb or Bi, HSE06 without spin–orbit coupling missed the measured gap by 0.5 eV on average, and was usually too wide.", "Coordinates of k are in the reciprocal axes of the conventional cell.", "The remaining notes are on the crystal's structure and ground state.", "Without spin–orbit coupling, the gap in r²SCAN+rVV10 of a compound of Pb, Bi or Po can be far wider than the real one, as it is in PbTe and Bi₂Te₃.", "With spin–orbit coupling a gap in r²SCAN+rVV10 is usually too narrow, so it needn't be nearer the real one than the gap without."], "caution": "Some of these results are doubtful; see the notes after them.", "structure": {"cell": {"a": 9.222, "b": 4.018, "c": 9.409, "beta": 105.1}, "sites": [["Rb", "2e", 0.1822, 0.25, 0.2271], ["Bi", "2e", 0.6572, 0.25, 0.1397], ["Zn", "2e", 0.0871, 0.25, 0.6056], ["S", "2e", 0.1316, 0.25, 0.8596], ["S", "2e", 0.5624, 0.25, 0.8531], ["S", "2e", 0.8244, 0.25, 0.4817]], "relaxed_in": "r²SCAN+rVV10", "starting_structure": "a calculated one from the Alexandria database"}, "values": {"refractive_index_at_long_wavelengths": 2.43, "electronic_permittivity": 5.9, "refractive_index_at_589_nm": 2.61, "refractive_index_at_589_nm_by_polarisation": {"at 22° from c": 2.41, "at 37° from a": 2.69, "along b": 2.74}, "birefringence_at_long_wavelengths": 0.24, "birefringence_at_589_nm": 0.329, "abbe_number": 9.6, "onset_of_direct_absorption_at_1_per_μm_eV": 3.02, "onset_above_band_gap_eV": 0.29, "onset_of_direct_absorption_at_10_per_μm_eV": 3.56, "direct_absorption_at_589_nm_per_μm": 0, "efficiency_of_an_ideal_solar_cell_0.5_μm_thick_by_direct_absorption_percent": 3.9}, "ground_state": {"method": "r²SCAN+rVV10", "program": "dft", "energy_above_hull_meV_per_atom": 37, "magnetic_order": "none"}, "notes_on_the_results": {"notes": ["Every transition is moved up by 0.43 eV, which makes the least direct gap 2.99 eV, as in HSE06. The band gap in HSE06 is 2.73 eV, and without phonons nothing is absorbed between the two.", "The transition across r²SCAN+rVV10's least direct gap, at the zone-boundary point k = (0.5, 0, 0), is allowed: its Kane energy 2|p|²/m is 1.01 eV, as a mean over polarisations.", "Some polarisation reaches 1 per μm at 2.99 eV, and at 3.26 eV all of them do, a spread of 0.27 eV. The first polarisation lies perpendicular to the bc plane and the last at 37° from c, 55° apart.", "Up to 10 eV, the mean ε₂, smoothed by 0.1 eV, has peaks of 12 at 4.8 eV and 5.2 at 7.6 eV.", "Sunlight (AM1.5G) offers 3.7 mA/cm² above the band gap of 2.73 eV, of which a film 500 nm thick on a mirror, with no reflection at its front, absorbs 1.8 by direct transitions. With only the radiative loss of a perfect absorber with that gap, a film's efficiency would be 3.9%.", "Spin–orbit coupling, which is left out, narrows the least direct gap by 0.74 eV, and may move the onsets by as much. The Abbe number would be lower, with the edge so near to blue light. A solar cell's efficiency could be far from this one."]}, "run_times": {"this_property": ["HSE06 single point with band energies (12 atoms, 30 k-points, bands at 9 k-points): 41 s on 16 vCPUs (Intel Xeon).", "r²SCAN+rVV10 single point with independent-particle optics (12 atoms, 48 k-points, 114 bands, k·p interpolation between the k-points): 79 s on 4 vCPUs (Intel Xeon).", "r²SCAN+rVV10 single point with independent-particle optics (12 atoms, 48 k-points, 1 k-point for the optics, 26 empty bands): 51 s on 4 vCPUs (Intel Xeon).", "Together these used 20 vCPU-minutes."]}}